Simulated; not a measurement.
{"formula": "CaLaMgTaO6", "space_group": "Pc", "property": "band gap under pressure", "method": {"name": "r²SCAN, from cells of slightly less and more volume with the shape and atoms relaxed, at 0 K", "program": "dft", "known_error": "In our tests of r²SCAN on nine mostly stiff crystals without moments, the gap's dE/d ln V was on average 1.0 eV from the measured one and its dE/dP 7 meV per GPa, though a soft crystal's error per GPa can be many times that."}, "notes": ["The slopes leave out spin–orbit coupling, which can change them.", "The remaining notes are on the crystal's structure and ground state.", "In a wide-gap oxide of Ti, V, Nb, Ta, Mo or W, the gap in r²SCAN is typically 0 to 15% below the measured edge of absorption, by our tests."], "caution": "Some of these results are doubtful; see the notes after them.", "values": {"gap_slope_with_pressure_meV_per_GPa": 7.4, "gap_slope_with_log_volume_eV": -1.14, "least_direct_gap_slope_with_log_volume_eV": -0.53, "hydrostatic_bulk_modulus_GPa": 153}, "structure": {"cell": {"a": 5.54, "b": 5.644, "c": 9.63, "beta": 125.04}, "sites": [["Ca", "2a", 0, 0.2026, 0], ["La", "2a", 0.4777, 0.2885, 0.4974], ["Mg", "2a", 0.2373, 0.2501, 0.7493], ["Ta", "2a", 0.7358, 0.2481, 0.2473], ["O", "2a", 0.0648, 0.0441, 0.2923], ["O", "2a", 0.4036, 0.4478, 0.2035], ["O", "2a", 0.4879, 0.0357, 0.7024], ["O", "2a", 0.5854, 0.2736, 0.0053], ["O", "2a", 0.8976, 0.2211, 0.4927], ["O", "2a", 0.9841, 0.465, 0.7983]], "relaxed_in": "r²SCAN", "starting_structure": "a calculated one from the Materials Project"}, "ground_state": {"method": "r²SCAN", "program": "dft", "energy_above_hull_meV_per_atom": 0, "band_gap_eV": 4.71, "band_gap_with_spin_orbit_eV": 4.67, "magnetic_order": "none"}, "notes_on_the_results": {"notes": ["With 2% less and more volume (steps of 0.02 in ln V), and the shape and atoms relaxed, the pressure changes by +3.21 and −2.93 GPa, which is a bulk modulus of 153 GPa. Each 1% of volume changes a by 0.28%, b by 0.37% and c by 0.33%, and the angles too.", "The r²SCAN gap changes by +22 meV when squeezed and by −23 meV when stretched, so dE/d ln V is −1.14 eV and dE/dP is 7.4 meV per GPa.", "The least direct gap changes by +10 meV when squeezed and by −11 meV when stretched, so its dE/d ln V is −0.53 eV and its dE/dP is 3.5 meV per GPa.", "A slope of under 1 eV in the volume is within the method's error, so even its sign is unsure."]}, "run_times": {"this_property": ["r²SCAN relaxation in a fixed cell, 7 runs (20 atoms, 150 k-points): from 15 s (1 step) to 42 s (5 steps) on 16 vCPUs (AMD EPYC), summing to 3.4 min.", "r²SCAN single point with band energies, 3 runs (20 atoms, 36 k-points): from 11 s (bands at 60 k-points) to 16 s (bands at 59 k-points) on 16 vCPUs (AMD EPYC), summing to 39 s.", "Together these used 65 vCPU-minutes."]}}